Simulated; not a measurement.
{"formula": "In0.733Ru0.267Sb", "space_group": "F-43m", "property": "random alloy", "of": {"alloy": "In1-xRuxSb", "x": 0.267}, "method": {"name": "r²SCAN+rVV10 on a special quasirandom cell of 60 atoms, at 0 K and without the entropy of mixing", "program": "The DFT code, and icet 4.0 for the arrangement", "known_error": "We have no test on such alloys, and in our tests on eight alloys of two metals, the mixing energy missed the measured or fitted one by 17 meV per atom on average, and by 48 in Cu–Au."}, "notes": ["The distances are means over each shared site's 4 nearest atoms.", "The formation energy is relative to hcp Ru, fcc In and rhombohedral Sb."], "caution": "Some of these results are doubtful; see the notes after them.", "structure": {"cell": {"a": 6.329}, "sites": [[{"In": 0.733, "Ru": 0.267}, "4a", 0, 0, 0], ["Sb", "4c", 0.25, 0.25, 0.25]], "relaxed_in": "r²SCAN+rVV10", "starting_structure": "one between the relaxed InSb and RuSb, both begun in the structure of InSb, which is a measured one from the Crystallography Open Database"}, "values": {"mixing_energy_meV_per_atom": 69.4, "interaction_parameter_eV_per_shared_site": 0.71, "formation_energy_eV_per_atom": 0.058, "net_spin_moment_μB_per_atom": 0.0, "density_g_per_cm3": 6.1, "volume_Å3_per_atom": 31.68, "volume_above_vegards_law_percent": -0.4, "mean_nearest_neighbour_distances_Å": {"In–Sb": 2.83, "Ru–Sb": 2.54}}, "ground_state": {"method": "r²SCAN+rVV10", "program": "dft", "energy_above_hull_meV_per_atom": 293}, "notes_on_the_results": {"notes": ["The cell has no gap in r²SCAN+rVV10, so HSE06 wasn't run.", "By a learned potential, RuSb would distort in this structure and gain 398 meV per atom. Its energy and volume leave that out, while the alloy's cell was free to distort, so the mixing energy may be too low, and the departure from Vegard's law may be the distortion's.", "Among measured and predicted phases the hull is of InSb (F-43m), RuSb2 (Pnnm) and RuIn3 (P4_2/mnm), and lies 224 meV per atom below the end members in this structure, from which the mixing energy is taken.", "The mixing energy takes the end members on their usual meshes, and would be 70.9 meV per atom with them on the cell's own k-points. In our tests on small cells of metals, the k-points left errors of up to 4 meV per atom in the mixing energy.", "Neither end member was found to have moments, and the cell was started with parallel spins on Ru. Another cell, which was started without spin, gave a mixing energy of 69.4 meV per atom, at x = 0.267. No other start was tried, so a lower state may exist.", "The cell ended with next to no moment.", "The structure is the supercell's average, in InSb's symmetry, and the atoms lie up to 0.56 Å from its sites. A learned potential took the relaxation's first steps, and DFT finished it."]}, "run_times": {"this_property": ["The learned potential PET-MAD, first guess at the structure, which DFT may not use, 2 runs (2 atoms): 12 to 18 s each on 4 vCPUs (AMD EPYC).", "r²SCAN+rVV10 single point, 5 runs (2 atoms): from 7 s (6×6×6 k-mesh, light settings) to 16 s (5×5×5 k-mesh, spin-polarised) on 4 vCPUs (Intel Xeon), summing to 47 s.", "r²SCAN+rVV10 relaxation (2 atoms, 11×11×11 k-mesh, 4 steps): 10 s on 4 vCPUs (Intel Xeon).", "r²SCAN+rVV10 single point with band energies, 3 runs (2 atoms, 7×7×7 k-mesh): from 5 s (bands at 2 k-points) to 13 s (bands at 72 k-points) on 4 vCPUs (Intel Xeon), summing to 25 s.", "r²SCAN+rVV10+SOC single point with band energies (2 atoms, 6×6×6 k-mesh, bands at 7 k-points): 14 s on 4 vCPUs (Intel Xeon).", "r²SCAN+rVV10+SOC single point with density of states (2 atoms, 2,000 k-points): 21 s on 4 vCPUs (Intel Xeon 6975P-C).", "r²SCAN+rVV10 single point, 9 runs: from 4 s (2 atoms, 5×5×5 k-mesh, spin-polarised) to 31 s (2 atoms, 1,800 k-points) on 4 vCPUs (AMD EPYC), summing to 90 s.", "r²SCAN+rVV10 single point, 3 runs: from 15 s (2 atoms, 1,800 k-points) to 3.3 min (60 atoms, 60 k-points) on 16 vCPUs (AMD EPYC), summing to 6.9 min.", "r²SCAN+rVV10 relaxation, 5 runs (2 atoms): from 6 s (12×12×12 k-mesh, 5 steps) to 12 s (16×16×16 k-mesh, 3 steps) on 4 vCPUs (AMD EPYC), summing to 46 s.", "r²SCAN+rVV10 relaxation, 3 runs (60 atoms, 3×3×3 k-mesh): from 6.6 min (8 steps) to 8.3 min (spin-polarised, 4 steps) on 16 vCPUs, summing to 22 min.", "r²SCAN+rVV10 single point with band energies (2 atoms, 1,024 k-points, bands at 145 k-points): 9 s on 4 vCPUs (AMD EPYC).", "r²SCAN+rVV10 single point with band energies, 3 runs (60 atoms, 36 k-points): from 5.9 min (bands at 45 k-points) to 8.5 min (bands at 91 k-points) on 16 vCPUs (AMD EPYC), summing to 23 min.", "The learned potential PET-OMat, relaxations of the shaken end members, with the choice of their supercell (60 atoms): 2.9 min on 4 vCPUs (AMD EPYC).", "icet and the learned potential PET-OMat, search for a special quasirandom structure, and its relaxation to start DFT from (60 atoms): 63 s on 4 vCPUs (AMD EPYC).", "r²SCAN+rVV10 relaxation, unconverged (60 atoms, 3×3×3 k-mesh, spin-polarised, 6 steps): 13 min on 16 vCPUs (AMD EPYC).", "Together these used 18 vCPU-hours.", "Of these, the runs added for a random alloy's supercell (methods run: a learned potential, r²SCAN+rVV10) used 18 vCPU-hours.", "A calculation may also rest on runs that weren't added for it.", "Its runs, timed or not, include those on its pure end members."]}}